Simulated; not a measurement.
{"series": "Zr(N(CH3)2)3(Cp)* (Cp is cyclopentadienyl, C5H5), on the clean faces of conductors", "what_changes": "the face", "about": "These values are gathered from the members' own records, and the series may have further members that aren't given here. A pair of members is compared in the methods that have both. The methods disagree on it if two put it in opposite orders, each by more than any stated margin, and it's otherwise too close to tell if one is within that margin. Signs are counted likewise. A percentage is null where the mean size is within the margin. Agreement between methods doesn't show that they're right.", "quantities": [{"quantity": "the energy of Zr(N(CH3)2)3Cp(g) → Zr(N(CH3)2)3(Cp)*, in eV", "methods_and_checks": ["Plane-wave PAW DFT. rev-vdW-DF2 made the structures and vibrations, from starts that learned potentials proposed, and r²SCAN+rVV10, optB88-vdW and RPBE are single points on those structures. optB88-vdW is close kin to rev-vdW-DF2, so their agreement shows little, and RPBE has no dispersion, so it binds large fragments too weakly. A star marks what is adsorbed. Each fragment is alone in its cell on a clean face, where a film that grows is crowded and rough. Energies are electronic, with no zero-point energy unless they say so. Against 9 binding energies of H, O and small molecules on Ru, Rh and Ir, derived from measurements, the mean absolute error was 0.33 eV (29% of the mean size) in rev-vdW-DF2, 0.49 (43%) in r²SCAN+rVV10, 0.33 (29%) in optB88-vdW and 0.29 (25%) in RPBE. In rev-vdW-DF2, all of them were too strong. RPBE's error is mostly that of NH₃ and two alkanes, which it binds too weakly or not at all. In rev-vdW-DF2, 7 differences between them of over 0.2 eV (0.61 on average) were 25% off, and 100% had the right sign. So rev-vdW-DF2 missed our pass mark (0.2 eV and 25%, with differences under 50% off and 85% right in sign). Trends between faces are barely tested. No measured case had a halogen, a precursor or a large ligand, or was on Mo or a compound. In all 26 whole reactions that were checked against tabulated enthalpies (of metal halides, carbonyls and RuO₄), all four methods put the way from the gaseous precursor to the film too far uphill, by a mean 1.6 to 1.9 eV a molecule (47% to 57% of the mean size). Their spread doesn't show this error, and how it's shared among the steps is unknown."], "members": [{"member": "D0₂₃-ZrAl₃(110)", "rev-vdW-DF2": -1.64, "r²SCAN+rVV10": -1.84, "optB88-vdW": -1.74, "RPBE": 0.44}, {"member": "ZrSi₂(021)", "rev-vdW-DF2": -1.37, "r²SCAN+rVV10": -1.52, "optB88-vdW": -1.5, "RPBE": 0.45}], "agreement": {"margin": 0.05, "all methods but RPBE": {"on_each_member's_sign": {"agree": 2, "disagree": 0}, "on_each_pair's_order": {"agree": 1, "disagree": 0}}, "all methods": {"on_each_member's_sign": {"agree": 0, "disagree": 2}, "on_each_pair's_order": {"agree": 0, "disagree": 0, "too_close_to_tell": 1}}, "r²SCAN+rVV10 against rev-vdW-DF2": {"on_each_member's_sign": {"agree": 2, "disagree": 0}, "on_each_pair's_order": {"agree": 1, "disagree": 0}, "mean_difference": -0.175, "mean_absolute_difference_as_percent_of_the_mean_size": 11.6, "mean_absolute_difference_in_changes_between_members_as_percent_of_their_mean_size": 18.5}, "optB88-vdW against rev-vdW-DF2": {"on_each_member's_sign": {"agree": 2, "disagree": 0}, "on_each_pair's_order": {"agree": 1, "disagree": 0}, "mean_difference": -0.115, "mean_absolute_difference_as_percent_of_the_mean_size": 7.6, "mean_absolute_difference_in_changes_between_members_as_percent_of_their_mean_size": 11.1}, "RPBE against rev-vdW-DF2": {"on_each_member's_sign": {"agree": 0, "disagree": 2}, "on_each_pair's_order": {"agree": 0, "disagree": 0, "too_close_to_tell": 1}, "mean_difference": 1.95, "mean_absolute_difference_as_percent_of_the_mean_size": 129.6, "mean_absolute_difference_in_changes_between_members_as_percent_of_their_mean_size": 96.3}}}]}